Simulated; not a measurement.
{"formula": "PdHfF6", "space_group": "P-31c", "property": "relaxed structure and formation energy", "method": {"name": "r²SCAN", "program": "dft", "known_error": "On oxides and halides in our tests, it missed measured formation enthalpies by 0.07 eV per atom and volumes by 1% on average. Its competing phases and elements may have used any of our builds. Put on one zero, their energies agreed within 0.13 meV per atom in nine of ten, but about one magnetic run in fifty ended in another state."}, "notes": ["A learned potential took the relaxation's first steps, and DFT finished it. No distortion of lower symmetry was looked for, except any that an order of spins or orbitals brings, so the crystal may be unstable against one.", "The values with spin–orbit coupling rest on a further run, with no atom moved and the spins started along c. All the others leave it out.", "The hull is built from a list of measured and predicted phases of these elements, in the same method. Most of those were relaxed by a learned potential and then loosely by DFT, which in a few left the potential's cell as it was.", "In our tests the cohesive energies of 22 transition metals missed by 0.4 eV per atom on average, and a compound carries its elements' errors in proportion.", "The formation energy is relative to fcc Pd (ferromagnetic in r²SCAN, unlike the real metal; the moments lower that metal by about 10 meV per Pd atom), hcp Hf and F₂ molecules.", "Its gap is called direct or indirect in the zone of the magnetic cell, which is twice as large as the crystal's primitive cell and folds its bands.", "r²SCAN can choose the wrong magnetic order, or give one to a crystal that really has none."], "caution": "Some of these results are doubtful; see the notes after them.", "values": {"formation_energy_eV_per_atom": -3.034, "energy_above_hull_meV_per_atom": 43, "cohesive_energy_eV_per_atom": 5.0, "band_gap_eV": 2.61, "gap_is_direct": true, "least_direct_gap_eV": 2.61, "density_g_per_cm3": 5.74, "volume_Å3_per_atom": 14.43, "magnetic_order": "antiferromagnetic", "kind_of_order_is_decided_in_this_method": true, "net_moment_μB_per_formula_unit": 0.0, "formation_energy_with_spin_orbit_eV_per_atom": -3.032, "band_gap_with_spin_orbit_eV": 2.51, "dimensions_of_bonding": 3, "is_polar": false, "nearest_neighbours_Å": {"Hf–F": 2.01, "Pd–F": 2.17}, "neighbours": {"Pd": "6 F at 2.17 Å [PdF₆ octahedron, angles 87 to 98°]", "Hf": "6 F at 2.01 Å [HfF₆ octahedron]", "F": "1 Hf at 2.01 Å and 1 Pd at 2.17 Å (Hf–F–Pd 137°)"}, "shortest_distances_of_other_pairs_Å": {"Pd–Hf": 3.89}, "lowest_mixture_of_other_formulas": [{"formula": "HfF4", "space_group": "P4_2/m", "share_of_atoms": 0.625, "formation_energy_eV_per_atom": -4.076, "structure_is_by_analogy": true}, {"formula": "PdF2", "space_group": "Pa-3", "share_of_atoms": 0.375, "formation_energy_eV_per_atom": -1.412, "structure_is_from": "the Materials Project"}], "energy_above_that_mixture_meV_per_atom": 43}, "structure": {"cell": {"a": 5.16, "c": 10.009}, "sites": [["Pd", "2c", "1/3", "2/3", 0.25], ["Hf", "2b", 0, 0, 0], ["F", "12i", 0.0131, 0.3213, 0.1174]], "relaxed_in": "r²SCAN", "before_relaxation": {"source": "a calculated one from the Alexandria database", "space_group": "P-31c", "cell": {"a": 5.284, "c": 10.047}, "sites": [["Pd", "2c", "1/3", "2/3", 0.25], ["Hf", "2b", 0, 0, 0], ["F", "12i", 0.0215, 0.32, 0.1167]]}}, "notes_on_the_results": {"notes": ["Through its 6 F, Pd shares corners with 6 Hf. Through its 6 F, Hf shares corners with 6 Pd.", "Another structure of this formula, one built by analogy in space group R-3, lies 7 meV per atom below the crystal. That structure has a formation energy of −3.041 eV per atom and 15.5 Å³ per atom, and is listed with 8 atoms in its primitive cell. On its own mesh of k-points, that structure's gap is 2.3 eV in r²SCAN (a full calculation may find another magnetic order, and a gap that differs by about 1 eV).", "The HfF₄ in the mixture lies 6 meV per atom below a measured form, which is in space group C2/c (COD 1539700).", "The PdF₂ in the mixture lies 2 meV per atom below its usual form, which is in space group P4_2/mnm (COD 2310524).", "Without a U, the gap in r²SCAN of a compound with moments on an open d shell can be several times too narrow."]}, "run_times": {"relaxation_and_ground_state": ["The learned potential PET-MAD, first guess at the structure, which DFT may not use (16 atoms): 14 s on 4 vCPUs (AMD EPYC).", "r²SCAN single point, 6 runs (16 atoms): from 7 s (48 k-points, light settings) to 14 s (96 k-points, spin-polarised, light settings) on 4 vCPUs (AMD EPYC), summing to 70 s.", "r²SCAN single point, 7 runs (spin-polarised): from 7 s (16 atoms, 196 k-points) to 32 s (32 atoms, 128 k-points) on 16 vCPUs (AMD EPYC), summing to 1.8 min.", "r²SCAN relaxation (16 atoms, 48 k-points, spin-polarised, 6 steps): 9 s on 16 vCPUs (AMD EPYC).", "r²SCAN single point with band energies, 4 runs (32 atoms, spin-polarised): from 20 s (16 k-points, bands at 17 k-points) to 85 s (128 k-points, bands at 61 k-points) on 16 vCPUs (AMD EPYC), summing to 3.7 min.", "r²SCAN+SOC single point with band energies (32 atoms, 16 k-points, bands at 17 k-points): 48 s on 16 vCPUs (AMD EPYC).", "Together these used 1.8 vCPU-hours."]}}